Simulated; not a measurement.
{"property": "adsorption energy", "adsorbate": "NH2", "adsorbate_name": "amino radical", "adsorbate_formula": "H2N", "surface": "α-quartz SiO₂(0001) with 9.7 geminal silanols per nm²", "series": ["Adsorption of NHx on α-quartz SiO₂(0001) with 9.7 geminal silanols per nm², changing the number of H", "Adsorption of the radicals CH3, NH2, OH and F on α-quartz SiO₂(0001) with 9.7 geminal silanols per nm², changing the element", "Adsorption of NH2 on hydroxylated SiO₂, changing its form and face", "Adsorption of NH2 on α-quartz SiO₂(0001), changing how the surface is ended"], "definition": "The energy of the slab with one adsorbate, less those of the relaxed clean slab and the free adsorbate, so that a negative one means binding. It has no zero-point, thermal or spin–orbit term.", "method": "Plane-wave PAW DFT, with a dipole correction and Gaussian smearing of 0.01 eV, extrapolated to none. r²SCAN+rVV10 relaxed the slabs at a cutoff of 570 eV with the Γ point. rev-vdW-DF2, RPBE-D3, HSE06-D3 and ωB97M-V are self-consistent single points on those structures, at 510 eV (570 for ωB97M-V). D3 is the dftd3 library's, with zero damping for RPBE and Becke–Johnson damping for HSE06. The free adsorbate is in a box, at Γ. The DFT code's cutoffs are the middle of a smooth edge, and its single points have its search for lower electronic states. Its runs with the adsorbate are spin-polarised, with the total moment held.", "slab": "The slab was cut from the bulk crystal, with five planes of Si. Its lowest layers are held at the bulk's places, and their cut bonds are capped with OH. Its top was annealed with the learned potential PET-MAD-S 1.6, and r²SCAN+rVV10 then chose among several forms. Its cell has 35 Si, 84 O and 28 H, and one adsorbate on one side, which is 0.70 per nm².", "search": "The learned potential PET-MAD with D3 proposed poses from 80 starts and 24 further moves. DFT took a few steps in 11 trials, and went on to relax 6. The search was for the whole molecule, and didn't look for its reactions, whose products may lie much lower. Starts were put in contact, so a barrier may lie between the gas and a structure here.", "known_errors": "Against 14 measured energies of small molecules on hydroxylated silica, r²SCAN+rVV10 failed our check. It missed them by 0.51 eV on average (95% of their mean), mostly binding too strongly, and changes between like cases by 0.30 eV (326%). The other methods' errors in the energies were 83% in rev-vdW-DF2, 78% in RPBE-D3, 101% in HSE06-D3 and 93% in ωB97M-V. All but one of those cases set a powder against the best site of a small patch of glass, which has deep hollows and strained Si. They leave out additions across a Si–O bond, by a rule made after the first results. On quartz, the one crystal, r²SCAN+rVV10's error was 5%. None of those adsorbates was a radical or a reactive fragment. In 76 adsorptions of molecules on silicon and, less often, its oxide and nitride, mostly weak ones, the mean differences from our values corrected to CCSD(T) were 8% (0.05 eV) for r²SCAN+rVV10, 10% for rev-vdW-DF2, 12% for ωB97M-V, 15% for RPBE-D3 and 17% for HSE06-D3. In 70 random cases, two searches that were at least as thorough as this one differed by over 0.05 eV in five (by up to 1.2 eV, or about 50%), and in a sixth only one of them found a minimum with the molecule whole. So a lower structure is missed in a few per cent or more. In 25 cases, 1.3 to 2 times the area moved the energy by 0.02 eV on average (1%), and 0.19 at most. In 27 cases on nine crystalline faces, a slab half as thick again moved it by 0.01 eV on average (1%) and 0.08 at most, but on rutile TiO₂(110) the thickness moved it by up to 0.3 eV (12%).", "adsorption_energy_eV": {"r²SCAN+rVV10": -0.44, "rev-vdW-DF2": -0.43, "RPBE-D3": -0.35, "HSE06-D3": -0.41, "ωB97M-V": -0.35}, "agreement": "The 5 functionals agree on the sign. They span 0.09 eV, or 20% of r²SCAN+rVV10's value.", "in_r²SCAN+rVV10": {"geometry": {"about": "A bond here is a distance within 0.4 Å of the sum of two covalent radii, or 0.3 Å with H.", "binding": "No atom of it is within bonding distance of the surface. It accepts 1 hydrogen bond.", "hydrogen_bonds_ang": [{"surface O–H···N": 1.67}], "height_of_its_lowest_N_over_the_outermost_O_ang": 1.87, "its_most_changed_bonds_free_and_adsorbed_ang": {"N–H": [[1.026, 1.021], [1.026, 1.023]]}, "largest_move_in_the_slab_but_for_H_ang": {"O": 0.29}, "shortest_distance_to_its_periodic_images_ang": 11.48}, "parts_of_the_energy_eV": {"straining_the_slab": 0.24, "straining_the_adsorbate": 0.0, "joining_the_two_in_those_shapes": -0.68}, "rVV10's_term_within_the_whole_eV": -0.08, "bader_charges_e": {"net_on_the_adsorbate's_atoms": 0.04, "at_its_closest_bonds_before_and_after": {"surface H (which had bonds to 1 O)": [0.64, 0.65], "adsorbate N (which had bonds to 2 H)": [-0.67, -0.72]}}, "dipole_of_the_free_adsorbate_debye": 1.77, "shift_of_the_vacuum_level_on_adsorption_eV": -0.39, "moments_muB": {"free_adsorbate": 1.0, "clean_slab": 0.0, "slab_with_the_adsorbate": 1.0, "of_which_on_the_adsorbate_by_hirshfeld": 0.94}, "vibrations": {"about": "Harmonic and unscaled. The slab is fixed. Modes against the surface are rough, and those under 100 cm⁻¹ aren't listed.", "free_per_cm": [3455, 3361, 1531], "adsorbed_per_cm": [3511, 3413, 1539, 520, 353, 217, 204, 148], "change_of_zero_point_energy_on_adsorption_eV": 0.1}, "other_relaxed_structures": [{"binding": "No atom of it is within bonding distance of the surface. It donates 1 hydrogen bond and accepts 1 hydrogen bond.", "energy_from_the_same_zero_eV": -0.43}, {"binding": "No atom of it is within bonding distance of the surface, and it has no ordinary hydrogen bond.", "energy_from_the_same_zero_eV": -0.31}, {"binding": "Its N is bonded to 1 Si of the surface. HO came loose from the slab. Within the slab 1 Si–O bond opened.", "energy_from_the_same_zero_eV": 0.38}], "structure": {"about": "In Å, from the slab's nearest atom, with z along the outward normal.", "cell_ang": [[12.878, 0.0, 0.0], [-6.439, 11.153, 0.0], [0.0, 0.0, 26.0]], "adsorbate": ["N -1.16 -0.68 1.00", "H -1.57 -1.62 0.90", "H -1.85 -0.14 1.51"], "nearest_atoms_of_the_slab": ["H 0.00 0.00 0.00", "H -3.22 -1.15 -0.99", "O -2.81 -0.27 -1.03", "O 0.66 0.40 -0.64", "O -3.32 -2.93 -0.74", "O -1.13 -2.83 -2.22", "Si -2.37 -3.77 -1.77", "H -4.27 -3.15 -0.77", "Si 1.40 -0.55 -1.72", "Si -3.36 1.04 -1.78", "H 0.84 2.08 -0.82", "H 1.70 -2.71 -0.90"]}}, "orbital_levels_from_the_vacuum_eV": {"about": "A thin slab's edges differ from a thick crystal's, and may be those of either face. An empty level within 1.2 eV of the vacuum is left out.", "r²SCAN+rVV10": {"clean_slab_over_the_whole_zone": {"highest_filled": -8.37, "lowest_empty": -1.91}, "free_adsorbate": {"highest_filled": -7.51, "lowest_empty": -3.56}, "with_the_adsorbate_on_the_mesh": {"highest_filled": -7.9, "lowest_empty": -4.12, "shares_of_those_on_the_adsorbate": [0.09, 0.9]}}, "HSE06": {"clean_slab_over_the_whole_zone": {"highest_filled": -9.29, "lowest_empty": -1.64}, "free_adsorbate": {"highest_filled": -8.4, "lowest_empty": -3.23}, "with_the_adsorbate_on_the_mesh": {"highest_filled": -8.8, "lowest_empty": -3.7, "shares_of_those_on_the_adsorbate": [0.23, 0.9]}}}, "runs_below": "They are those on the slab with its adsorbate, and any that ran out of memory. The references' had like inputs, and are left out with their warnings. The first steps were stopped after six on purpose, which the DFT code can call a failure.", "run_times": ["search for poses with the learned potential PET-MAD-S 1.6.0 and D3 (150 atoms): 1,745 s on 16 vCPUs (AMD EPYC).", "r²SCAN+rVV10 first steps from several poses in the DFT code, 3 runs (150 atoms): 260 to 744 s each on 8 vCPUs (AMD EPYC).", "r²SCAN+rVV10 relaxation, 6 runs (150 atoms): 212 to 364 s each on 8 vCPUs (AMD EPYC).", "r²SCAN+rVV10 forces at displaced structures, for vibrations, in the DFT code (150 atoms): 1,175 s on 8 vCPUs (AMD EPYC).", "r²SCAN+rVV10 single point, 4 runs (150 atoms): 91 to 291 s each on 8 vCPUs (AMD EPYC).", "rev-vdW-DF2 and RPBE single points (150 atoms): 184 s on 8 vCPUs (AMD EPYC).", "HSE06 single point (150 atoms): 18 s on one H200.", "ωB97M-V single point (150 atoms): 46 s on one H200."]}